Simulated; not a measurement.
{"formula": "La2Ni4AsP3", "space_group": "P-4m2", "property": "electric field gradients and quadrupole couplings", "method": {"name": "r²SCAN", "program": "our DFT code", "known_error": "In our tests on 74 crystals, 83 quadrupole couplings of various elements lay typically 10% from the measured ones, and within 25% four times in five, though small ones can be far off."}, "notes": ["The gradients are for atoms at rest. Vzz is the tensor's principal value of largest size. A coupling is the size of eQVzz/h, for the isotope's tabulated quadrupole moment Q (Stone, IAEA, INDC(NDS)-0833, 2021). A site's number counts its element's sites in the structure's order."], "caution": "Some of these results are doubtful; see the notes after them.", "structure": {"cell": {"a": 4.131, "c": 9.255}, "sites": [["La", "2g", 0, 0.5, 0.2457], ["Ni", "1a", 0, 0, 0], ["Ni", "1b", 0.5, 0.5, 0], ["Ni", "2g", 0, 0.5, 0.618], ["As", "1c", 0.5, 0.5, 0.5], ["P", "1d", 0, 0, 0.5], ["P", "2g", 0, 0.5, 0.8746]], "relaxed_in": "r²SCAN", "starting_structure": "a calculated one from the Alexandria database"}, "values": {"sites": {"La": {"Vzz_1e21_V_per_m2": 1.17, "asymmetry": 0.09, "isotope": "139La", "quadrupole_coupling_size_MHz": 5.81, "highest_NQR_line_MHz": 1.24}, "Ni1": {"Vzz_1e21_V_per_m2": 0.76, "asymmetry": 0.0, "isotope": "61Ni", "quadrupole_coupling_size_MHz": 2.99, "highest_NQR_line_MHz": 1.49}, "Ni2": {"Vzz_1e21_V_per_m2": 0.78, "asymmetry": 0.0, "isotope": "61Ni", "quadrupole_coupling_size_MHz": 3.06, "highest_NQR_line_MHz": 1.53}, "Ni3": {"Vzz_1e21_V_per_m2": -0.93, "asymmetry": 0.56, "isotope": "61Ni", "quadrupole_coupling_size_MHz": 3.63, "highest_NQR_line_MHz": 1.9}, "As": {"Vzz_1e21_V_per_m2": -14.0, "asymmetry": 0.0, "Vzz_axis": "along c", "isotope": "75As", "quadrupole_coupling_size_MHz": 105, "highest_NQR_line_MHz": 52.7}, "P1": {"Vzz_1e21_V_per_m2": -5.42, "asymmetry": 0.0}, "P2": {"Vzz_1e21_V_per_m2": 1.12, "asymmetry": 0.05}}}, "ground_state": {"method": "r²SCAN", "program": "our DFT code", "energy_above_hull_meV_per_atom": 63, "magnetic_order": "none"}, "notes_on_the_results": {"notes": ["By Löwdin's projections, As's p orbital along the axis of Vzz holds 1.33 electrons, and the two across it 1.14 each on average. These counts move charge from anions to cations, so they compare only between sites with like neighbours, and to about 0.03 electron. In our tests an imbalance of under 0.2 electron followed the gradient poorly.", "The gradient at Ni1, Ni2 and Ni3 is less sure than the known error says. In our repeats of gradients over 0.3 × 10²¹ V/m² that passed our other checks, our DFT code's and VASP's sizes differed by over a quarter at 17 of 48 sites of Ni and 12 of 44 of Ir, against 4% of all others.", "At La, Ni1, Ni2, Ni3, P1 and P2, a coarser mesh of k-points may change the gradient by up to a quarter, or by 0.04 × 10²¹ V/m² where it is small."]}, "run_times": {"this_property": ["Our DFT code, r²SCAN single point with electric field gradients (10 atoms, 2,352 k-points): 31 s on 16 vCPUs (AMD EPYC).", "Our DFT code, r²SCAN single point with electric field gradients (10 atoms, 1,210 k-points): 76 s on 4 vCPUs (AMD EPYC).", "Our DFT code, r²SCAN single point (10 atoms, 576 k-points): 58 s on 4 vCPUs (AMD EPYC).", "Together these used 17 vCPU-minutes."]}}